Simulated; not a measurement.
{"formula": "K2BeGeSe4", "space_group": "I-4", "property": "refractive index and optical absorption", "method": {"name": "r²SCAN+rVV10 by independent particles, moved to HSE06's gap, without excitons, local fields, phonons or spin–orbit coupling", "program": "dft", "known_error": "In our tests on 54 crystals with direct gaps over 1.2 eV, it missed the refractive index measured below the gap by 3% on average, while Abbe numbers were about a quarter too high, and absorption near the edge was often only half the measured."}, "notes": ["The onsets share the error of HSE06's gap. In our tests on 150 semiconductors to which it gave 1 to 4 eV, HSE06 missed the measured gap by 0.3 eV on average, and was up to about 1 eV too narrow in ionic ones.", "The remaining notes are on the crystal's structure and ground state.", "The gap in r²SCAN+rVV10 is typically 20 to 30% too narrow, by our tests."], "values": {"refractive_index_at_long_wavelengths": 2.34, "electronic_permittivity": 5.47, "refractive_index_at_589_nm": 2.51, "refractive_index_at_589_nm_by_polarisation": {"across c": 2.57, "along c": 2.39}, "birefringence_at_long_wavelengths": 0.161, "birefringence_at_589_nm": 0.174, "abbe_number": 9.3, "onset_of_direct_absorption_at_1_per_μm_eV": 3.15, "onset_above_band_gap_eV": 0.29, "onset_of_direct_absorption_at_10_per_μm_eV": 3.39, "direct_absorption_at_589_nm_per_μm": 0, "efficiency_of_an_ideal_solar_cell_0.5_μm_thick_by_direct_absorption_percent": 3.0}, "structure": {"cell": {"a": 7.108, "c": 8.248}, "sites": [["K", "2a", 0, 0, 0], ["K", "2c", 0, 0.5, 0.25], ["Be", "2b", 0, 0, 0.5], ["Ge", "2d", 0, 0.5, 0.75], ["Se", "8g", 0.1482, 0.2488, 0.6087]], "relaxed_in": "r²SCAN+rVV10", "starting_structure": "a calculated one from the Alexandria database"}, "ground_state": {"method": "r²SCAN+rVV10", "program": "dft", "energy_above_hull_meV_per_atom": 26, "magnetic_order": "none"}, "notes_on_the_results": {"notes": ["Every transition is moved up by 0.49 eV, which makes the least direct gap 3.06 eV, as in HSE06. The band gap in HSE06 is 2.86 eV, and without phonons nothing is absorbed between the two.", "The transition across r²SCAN+rVV10's least direct gap, at Γ, is allowed: its Kane energy 2|p|²/m is 2.10 eV, as a mean over polarisations (0.00 across c and 6.3 along c).", "Some polarisation reaches 1 per μm at 3.07 eV, and at 3.24 eV all of them do, a spread of 0.17 eV. By axis, it is first reached at 3.24 eV across c and 3.07 eV along c.", "Up to 10 eV, the mean ε₂, smoothed by 0.1 eV, has peaks of 6.7 at 3.6 eV, 4.1 at 4.6 eV, 8.9 at 5.3 eV and 7.9 at 6.4 eV.", "Sunlight (AM1.5G) offers 2.7 mA/cm² above the band gap of 2.86 eV, of which a film 500 nm thick on a mirror, with no reflection at its front, absorbs 1.3 by direct transitions. With only the radiative loss of a perfect absorber with that gap, a film's efficiency would be 3.0%."]}, "run_times": {"this_property": ["HSE06 single point with band energies (8 atoms, 4×4×4 k-mesh, bands at 1 k-point): 20 s on 16 vCPUs (Intel Xeon).", "r²SCAN+rVV10 single point with independent-particle optics (8 atoms, 96 k-points, 48-point k-mesh for the optics, 88 bands, k·p interpolation between the k-points): 26 s on 4 vCPUs (Intel Xeon).", "r²SCAN+rVV10 single point with independent-particle optics (8 atoms, 96 k-points, 1 k-point for the optics, 17 empty bands): 19 s on 4 vCPUs (Intel Xeon).", "Together these used 8.3 vCPU-minutes."]}}